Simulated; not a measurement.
{"formula": "RbUBr5", "space_group": "C2/c", "property": "altermagnetism and spin splitting", "method": {"name": "r²SCAN+U (U = 1 eV on uranium)", "program": "dft", "known_error": "Its classing of a given order agreed with a second analysis for all 137 antiferromagnets in our tests, and r²SCAN overstated the largest splitting by 40% in the one metal that we set against photoemission (Yang et al., arXiv:2405.12575)."}, "notes": ["These values belong to the calculated collinear order, which may well not be the real one, and another order would have others.", "In the calculated order, spins are opposed in all of the U–U pairs at 5.76 Å and in none at 7.66 Å. The real crystal's pattern can be another.", "The remaining notes are on the crystal's structure and ground state.", "The moments on uranium are the spins alone, without the orbital moment, which opposes the spin and is usually as large or larger. The real moments on uranium, and their order, may be quite different, or they may vanish.", "In our tests on UO₂, CeO₂ and CeF₃, the gap in r²SCAN+U was about 1 to 3 eV too narrow (against the measured gaps in Chen and Kaltsoyannis, J. Phys. Chem. C 126, 11426, 2022; Lukens et al., Chemical Science, 2023; and Itoh et al., Journal of Luminescence, 2009).", "With spin–orbit coupling a gap in r²SCAN+U is usually too narrow, so it needn't be nearer the real one than the gap without.", "r²SCAN+U can choose the wrong magnetic order, or give one to a crystal that really has none."], "caution": "Some of these results are doubtful; see the notes after them.", "structure": {"cell": {"a": 12.788, "b": 8.422, "c": 11.529, "beta": 113.74}, "sites": [["Rb", "4e", 0, 0.4792, 0.25], ["U", "4a", 0, 0, 0], ["Br", "4e", 0, 0.0573, 0.25], ["Br", "8f", 0.1016, 0.2941, 0.023], ["Br", "8f", 0.2071, 0.142, 0.6189]], "relaxed_in": "r²SCAN+U (U = 1 eV on uranium)", "starting_structure": "a calculated one from the Alexandria database"}, "values": {"is_altermagnet": true, "largest_spin_moment_within_a_sphere_μB": 1.96, "wave_type": "d", "mean_splitting_in_the_top_1_eV_of_filled_states_eV": 0.013, "mean_splitting_in_the_bottom_1_eV_of_empty_states_eV": 0.011, "largest_splitting_in_those_filled_states_eV": 0.105, "is_clearly_below_other_sorts_of_order": false, "best_other_order_less_best_altermagnet_meV_per_magnetic_atom": 0.0}, "ground_state": {"method": "r²SCAN+U", "program": "dft", "energy_above_hull_meV_per_atom": 36, "magnetic_order": "antiferromagnetic", "kind_of_order_is_decided_in_this_method": false}, "notes_on_the_results": {"notes": ["It is an altermagnet, of d-wave type. No translation or inversion takes one spin's atoms to the other's, but a twofold rotation does. So the two spins' bands are split, with a sign that changes across two surfaces through Γ. Of the orders that were searched, the best that isn't an altermagnet lies within 0.5 meV per U of it, which is too close to rank. That compares the best order of each sort on the structure and k-points of the search's rougher runs, and so leaves out what each gains by relaxing. An order that alternates from cell to cell is no altermagnet. For each of the 5 distinct ways to double the cell, the one that is most like this order was also run, with no atom moved from this order's own relaxed structure. The lowest of those, which alternates across the (110) planes, lies within 0.5 meV per U of it, which is too close to rank. The energy that is given for the best other order counts the lowest of the doubled cells too.", "The splittings leave out spin–orbit coupling, and are between each band and the same band of the other spin at its k-point. A mean splitting is over a mesh of 251 k-points that is skewed to keep off the planes where symmetry allows no splitting. The largest splitting found in the top 1 eV of the filled states is 0.11 eV, between −1.06 and −0.95 eV from the valence top, at the zone-boundary point k = (0.5, 0.5, −0.5). Bands are paired in order of energy, which understates a splitting where they cross. Here k is in the reciprocal axes of the conventional cell.", "The remaining notes are on the crystal's structure and ground state.", "The magnetic order is undecided, since the lowest states are too close to rank with confidence.", "The gap depends on the order: in r²SCAN+U and on the same k-points, another state, with a net moment of 2.0 μB per formula unit, has a gap that is 0.12 eV narrower."]}, "run_times": {"this_property": ["r²SCAN+U single point with band energies (14 atoms, 75 k-points, bands at 125 k-points, spin-polarised): 81 s on 16 vCPUs (Intel Xeon).", "r²SCAN+U single point, 6 runs (spin-polarised): from 75 s (14 atoms, 4×4×4 k-mesh) to 2.5 min (28 atoms, 32 k-points) on 16 vCPUs (Intel Xeon), summing to 13 min.", "Together these used 3.7 vCPU-hours."]}}